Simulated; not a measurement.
{"fragment": "SiF3I", "formula": "SiF3I", "face": "NiSi₂(111)", "about": "Part of a network of reactions for the thermal atomic layer deposition of NiSi2 on itself. The slab was cut from the crystal at rev-vdW-DF2's lattice (a = 5.437 Å), and is 10.9 Å thick, with its lowest 50% of atoms held and Si outermost. In rev-vdW-DF2 it had the lowest surface energy of 18 endings of 9 low-index faces that aren't polar, each in its smallest cell, at chemical potentials midway between those of the film's equilibria with its two neighbouring solids. In rev-vdW-DF2's tests of this slab with Cl, CO and an adatom, a finer k-mesh than the energies' moved an energy of adsorption by up to 0.02 eV (2.5%), a wider cell (where the site was the same) by 0.009 eV (1.1%), and more held layers by 0.01 eV (1.2%), where the percentages are of those energies' mean size.", "method": "Plane-wave PAW DFT. rev-vdW-DF2 made the structures and vibrations, from starts that learned potentials proposed, and r²SCAN+rVV10, optB88-vdW and RPBE are single points on those structures. optB88-vdW is close kin to rev-vdW-DF2, so their agreement shows little, and RPBE has no dispersion, so it binds large fragments too weakly. A star marks what is adsorbed. Each fragment is alone in its cell on a clean face, where a film that grows is crowded and rough. Energies are electronic, with no zero-point energy unless they say so. The slab is Ni36Si72, with its lowest 54 atoms held, in a cell of 1.15 nm² by 30 Å, with a dipole correction. Its k-mesh is 2×2 shifted for structures and 3×3 shifted for energies, which are extrapolated from a Gaussian smearing of 0.2 eV. Each energy had a search for lower electronic states. rev-vdW-DF2's also tested for a magnet, and the other methods have spin only where it found one. Free molecules and solids were relaxed in rev-vdW-DF2 too, in cells and meshes of their own, and each method has one cutoff for them and the slab. Atoms count as bonded within 1.22 times the sum of their covalent radii plus 0.1 Å, and hollows of different stacking aren't told apart. Wavenumbers are with the slab held still, so by the reduced mass the stretch of a bond to one of its atoms is too low, by up to about half where that atom is much the lighter.", "search": "The learned potential PET-MAD relaxed 112 starts, which were made by bringing the free molecule down onto the face, so a form that lies behind a barrier isn't among them. It then tried 96 changes to the lowest. Another learned potential relaxed 144 more starts. DFT relaxed 5 of the proposed structures.", "known_errors": ["Against 9 binding energies of H, O and small molecules on Ru, Rh and Ir, derived from measurements, the mean absolute error was 0.33 eV (29% of the mean size) in rev-vdW-DF2, 0.49 (43%) in r²SCAN+rVV10, 0.33 (29%) in optB88-vdW and 0.29 (25%) in RPBE. In rev-vdW-DF2, all of them were too strong. RPBE's error is mostly that of NH₃ and two alkanes, which it binds too weakly or not at all. In rev-vdW-DF2, 7 differences between them of over 0.2 eV (0.61 on average) were 25% off, and 100% had the right sign. So rev-vdW-DF2 missed our pass mark (0.2 eV and 25%, with differences under 50% off and 85% right in sign). Trends between faces are barely tested. No measured case had a halogen, a precursor or a large ligand, or was on Mo or a compound.", "A random 75 early fragments were searched again, about three times as hard and from another seed. In rev-vdW-DF2 that found a state over 0.1 eV lower (3% of a mean formation energy) in 6 of them, by at most 0.8 eV. The larger ones among them had had about 50 to 65 starts on PET-MAD, where later ones have 112."], "adsorption_energy_eV": {"reaction": "SiF3I(g) → SiF3I*", "rev-vdW-DF2": -0.33, "r²SCAN+rVV10": -0.37, "optB88-vdW": -0.43, "RPBE": 0.16, "range": "0.59 eV, 183% of their mean size (0.10 eV without RPBE)", "signs": "differ, but only by RPBE's"}, "formation_energy_eV": {"reaction": "3 HF(g) + SiH4(g) + HI(g) → SiF3I* + 4 H2(g)", "rev-vdW-DF2": -4.76, "r²SCAN+rVV10": -5.1, "optB88-vdW": -5.03, "RPBE": -3.82, "range": "1.28 eV, 27% of their mean size (0.34 eV without RPBE)", "signs": "agree"}, "desorption": {"about": "Whole, by detailed balance with an ideal gas, assuming that every collision sticks with no barrier, on 15 sites a nm². It may react sooner. The adsorbate's atoms vibrate harmonically on a rigid slab, with imaginary modes and those under 50 cm⁻¹ raised to that, which understates the entropy of what is loosely bound.", "°C": [200, 300, 400], "rev-vdW-DF2_zero_point_change_on_adsorbing_eV": 0.02, "free_energy_of_adsorption_at_10_Pa_eV": {"rev-vdW-DF2": [0.89, 1.13, 1.37], "r²SCAN+rVV10": [0.86, 1.1, 1.34], "optB88-vdW": [0.79, 1.03, 1.27]}, "log10_rate_constant_per_s": {"rev-vdW-DF2": [13.3, 13.7, 13.9], "r²SCAN+rVV10": [12.9, 13.4, 13.7], "optB88-vdW": [12.2, 12.8, 13.2], "range": [1.1, 0.9, 0.7]}, "unbound_at_this_structure_or_too_weakly_bound_for_a_rate_in": ["RPBE"]}, "in_rev-vdW-DF2": {"bonded": "no bond to the slab", "bonds_to_the_slab_Å": "none, and the nearest contact is 3.62 Å", "own_bonds_Å": {"F1–Si2": 1.58, "Si2–F3": 1.58, "Si2–F4": 1.58, "Si2–I5": 2.41}, "bader_charge_e": -0.03, "bader_charges_e": {"F1": -0.84, "Si2": 3.01, "F3": -0.85, "F4": -0.85, "I5": -0.51}, "work_function_eV": {"clean": 4.74, "with_it": 4.74}, "largest_move_of_a_slab_atom_Å": 0.0, "wavenumbers_cm-1": "10 14 14 25 33 38 167 169 228 302 308 445 804 936 944", "poses_and_their_eV_above_it_on_the_structures_mesh": [["no bond to the slab", 0.0], ["no bond to the slab", 0.02]], "structure_Å": "F1 0.00 0.00 5.30; Si2 0.28 0.17 3.75; F3 0.34 -1.27 3.10; F4 -0.95 0.95 3.12; I5 2.34 1.37 3.38"}, "run_times": ["a search for a fragment's poses with the learned potential PET-MAD (113 atoms): 690 s on 16 vCPUs (AMD EPYC).", "relaxations with a learned potential, and not DFT (113 atoms): 16 s on one shared H100.", "rev-vdW-DF2 relaxation of a slab, 6 runs (108 to 113 atoms): 33 to 287 s each on 16 vCPUs (AMD EPYC, Intel Xeon).", "rev-vdW-DF2 single point on a slab, with a search for lower electronic states, 3 runs (108 to 113 atoms): 26 to 910 s each on 16 vCPUs (AMD EPYC, Intel Xeon).", "r²SCAN+rVV10 single point on a slab, with a search for lower electronic states, 2 runs (108 to 113 atoms): 154 to 202 s each on 16 vCPUs (AMD EPYC).", "optB88-vdW single point on a slab, with a search for lower electronic states, 2 runs (108 to 113 atoms): 47 to 139 s each on 16 vCPUs (AMD EPYC, Intel Xeon).", "RPBE single point on a slab, with a search for lower electronic states, 2 runs (108 to 113 atoms): 34 to 60 s each on 16 vCPUs (AMD EPYC).", "rev-vdW-DF2 force constants of an adsorbate by finite differences in the DFT code (113 atoms): 815 s on 16 vCPUs (AMD EPYC)."]}